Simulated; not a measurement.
{"formula": "Fr2YAgF6", "space_group": "Fm-3m", "property": "relaxed structure and formation energy", "method": {"name": "r²SCAN", "program": "dft", "known_error": "On oxides and halides in our tests, it missed measured formation enthalpies by 0.07 eV per atom and volumes by 1% on average."}, "notes": ["A learned potential took the relaxation's first steps, and DFT finished it. No distortion of lower symmetry was looked for, except any that an order of spins or orbitals brings, so the crystal may be unstable against one.", "The values with spin–orbit coupling rest on a further run, with no atom moved. All the others leave it out.", "The hull is built from a list of measured and predicted phases of these elements, in the same method. Most of those were relaxed by a learned potential and then loosely by DFT, which in a few left the potential's cell as it was.", "Our list of phases has no other structure of this formula, so none was compared.", "Nearly all the compounds of Fr from which the hull is built are copies of like elements' compounds, so a missing competing phase is likelier than usual.", "Francium has no stable isotope, so this crystal is radioactive.", "r²SCAN puts Cu's and Ag's filled d levels too high, so such a compound's gap is typically 1 to 2 eV too narrow, and can close."], "structure": {"cell": {"a": 9.294}, "sites": [["Fr", "8c", 0.25, 0.25, 0.25], ["Ag", "4a", 0, 0, 0], ["Y", "4b", 0.5, 0.5, 0.5], ["F", "24e", 0.2662, 0, 0]], "relaxed_in": "r²SCAN", "before_relaxation": {"source": "a guess, made by putting other elements into another crystal's structure, with its cell estimated from like compounds, by learned potentials and a fit to DFT's volumes", "space_group": "Fm-3m", "cell": {"a": 9.373}, "sites": [["Fr", "8c", 0.25, 0.25, 0.25], ["Ag", "4a", 0, 0, 0], ["Y", "4b", 0.5, 0.5, 0.5], ["F", "24e", 0.2656, 0, 0]]}}, "values": {"formation_energy_eV_per_atom": -3.187, "energy_above_hull_meV_per_atom": 0, "band_gap_eV": 3.76, "gap_is_direct": false, "least_direct_gap_eV": 3.99, "density_g_per_cm3": 6.26, "volume_Å3_per_atom": 20.07, "magnetic_order": "none", "formation_energy_with_spin_orbit_eV_per_atom": -3.186, "band_gap_with_spin_orbit_eV": 3.7, "least_direct_gap_with_spin_orbit_eV": 3.91, "dimensions_of_bonding": 3, "is_polar": false, "nearest_neighbours_Å": {"Y–F": 2.17, "Ag–F": 2.47, "Fr–F": 3.29}, "neighbours": {"Fr": "12 F at 3.29 Å [FrF₁₂ cuboctahedron]", "Ag": "6 F at 2.47 Å [AgF₆ octahedron]", "Y": "6 F at 2.17 Å [YF₆ octahedron]", "F": "1 Y at 2.17 Å, 1 Ag at 2.47 Å and 4 Fr at 3.29 Å"}, "lowest_mixture_of_other_formulas": [{"formula": "Fr3YF6", "space_group": "P2_1/c", "share_of_atoms": 0.333, "formation_energy_eV_per_atom": -3.511, "structure_is_by_analogy": true}, {"formula": "FrY2F7", "space_group": "Cmmm", "share_of_atoms": 0.333, "formation_energy_eV_per_atom": -4.176, "structure_is_by_analogy": true}, {"formula": "Fr2AgF4", "space_group": "Cmce", "share_of_atoms": 0.233, "formation_energy_eV_per_atom": -2.274, "structure_is_by_analogy": true}, {"formula": "Ag2F", "space_group": "P-3m1", "share_of_atoms": 0.1, "formation_energy_eV_per_atom": -0.847, "structure_is_from": "the Materials Project"}], "energy_above_that_mixture_meV_per_atom": -10}, "notes_on_the_results": {"notes": ["Through its 6 F, Ag shares corners with 6 Y. Through its 6 F, Y shares corners with 6 Ag. That count leaves out Fr.", "The formation energy is relative to bcc Fr (a calculated form, as the solid has never been made), fcc Ag, hcp Y (ferromagnetic in r²SCAN, unlike the real metal; the moments lower that metal by about 40 meV per Y atom) and F₂ molecules.", "The relaxed crystal is itself among the listed phases, one built by analogy with a form of Cs₂AgYF₆.", "No moments survive from a start with parallel spins.", "The band gap is indirect, from L to Γ. The least direct gap lies at Γ."]}, "run_times": {"relaxation_and_ground_state": ["The learned potential PET-MAD, first guess at the structure, which DFT may not use (10 atoms): 14 s on 4 vCPUs (AMD EPYC).", "r²SCAN single point, 3 runs (10 atoms): from 6 s (3×3×3 k-mesh) to 23 s (4×4×4 k-mesh, spin-polarised) on 4 vCPUs (Intel Xeon), summing to 42 s.", "r²SCAN relaxation (10 atoms, 4×4×4 k-mesh, 4 steps): 28 s on 4 vCPUs (Intel Xeon).", "r²SCAN single point with band energies, 2 runs (10 atoms, 4×4×4 k-mesh): 10 s (bands at 12 k-points) and 14 s (bands at 32 k-points) on 4 vCPUs (Intel Xeon).", "r²SCAN+SOC single point with band energies (10 atoms, 3×3×3 k-mesh, bands at 7 k-points): 49 s on 4 vCPUs (Intel Xeon).", "Together these used 10 vCPU-minutes."]}}